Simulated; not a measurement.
{"formula": "Y3Mg4Rh4", "space_group": "Immm", "property": "Bader charges", "method": {"name": "r²SCAN, with Bader's analysis of the density", "program": "our DFT code", "known_error": "In our tests on over 100 crystals, our DFT code's and VASP's mean charges of an element differed by 0.01 e in the median, and by about 0.3 e at most, in perchlorates, where our DFT code's match a calculation with all the electrons."}, "notes": ["Sites are numbered by element in the order of the structure's list, and are given only where an element's atoms differ by 0.05 e or more.", "A Bader charge is not an oxidation state: in a salt it's usually smaller, and in an alloy it also counts how the atoms share the space.", "Our own script averages the atoms' charges, and gives any maximum of the density on a bond between two like atoms of a non-metal or metalloid to those atoms.", "Electrons between the atoms, as in an electride, count as an atom's unless the density has a maximum there."], "values": {"mean_charges_e": {"Y": 1.62, "Mg": 1.45, "Rh": -2.66}, "charges_of_unlike_sites_e": {"Y1": 1.67, "Y2": 1.59, "Rh1": -2.31, "Rh2": -3.01}, "mean_basin_volumes_Å3": {"Y": 16.3, "Mg": 6.9, "Rh": 35.9}}, "structure": {"cell": {"a": 3.857, "b": 7.903, "c": 14.445}, "sites": [["Y", "2a", 0, 0, 0], ["Y", "4j", 0.5, 0, 0.387], ["Mg", "8l", 0, 0.3114, 0.3269], ["Rh", "4h", 0, 0.1958, 0.5], ["Rh", "4i", 0, 0, 0.2418]], "relaxed_in": "r²SCAN", "starting_structure": "a calculated one from the Alexandria database"}, "ground_state": {"method": "r²SCAN", "program": "our DFT code", "energy_above_hull_meV_per_atom": 80, "magnetic_order": "none"}, "run_times": {"this_property": ["Our DFT code, r²SCAN single point with Bader charges (11 atoms, 400 k-points): 22 s on 4 vCPUs (Intel Xeon)."]}}